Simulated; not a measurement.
{"formula": "NbVF6", "space_group": "Fm-3m", "property": "magnetic ground state among collinear orders", "method": {"name": "r²SCAN+U (U = 1 eV on V)", "program": "dft", "known_error": "On oxides and halides with a U in our tests, it told rightly whether a magnet has a net moment or is an antiferromagnet in 158 of 184, missed measured ordered moments by 0.3 μB on average, and gave an order to 10 of 11 that really have none. Its competing phases and elements may have used one too. Put on one zero, their energies agreed within 0.13 meV per atom in nine of ten, but about one magnetic run in fifty ended in another state."}, "notes": ["The moments are spins alone, and a site's is that within a sphere whose radius is about 0.4 of its atom's shortest bond. That holds only a third to three quarters of a 4d or 5d ion's spin."], "caution": "Some of these results are doubtful; see the notes after them.", "structure": {"cell": {"a": 8.072}, "sites": [["Nb", "4a", 0, 0, 0], ["V", "4b", 0.5, 0.5, 0.5], ["F", "24e", 0.2462, 0, 0]], "relaxed_in": "r²SCAN+U (U = 1 eV on V)", "starting_structure": "a calculated one from the Materials Cloud three-dimensional crystals database, as copied in the data set Massive Atomic Diversity"}, "values": {"magnetic_order": "antiferromagnetic", "kind_of_order_is_decided_in_this_method": true, "net_moment_μB_per_formula_unit": 0.0, "site_moments_μB": {"Nb": [0.49, -0.49], "V": [2.18, -2.18]}, "list_of_orders": [{"order": "the ground state's order (spins opposed in 2/3 of the Nb–V pairs at 4.03 Å)", "energy_meV_per_magnetic_atom": -72}, {"order": "spins opposed in 1/3 of the Nb–V pairs at 4.03 Å (0.6 μB on Nb)", "energy_meV_per_magnetic_atom": -17.4}, {"order": "parallel spins (0.6 μB on Nb)", "energy_meV_per_magnetic_atom": 0}, {"order": "spins opposed in half of the Nb–V pairs at 4.03 Å", "energy_meV_per_magnetic_atom": 6.5}, {"order": "Nb opposed to V (spins opposed in all of the Nb–V pairs at 4.03 Å)", "energy_meV_per_magnetic_atom": 31}]}, "ground_state": {"method": "r²SCAN+U", "program": "dft", "energy_above_hull_meV_per_atom": 11}, "notes_on_the_results": {"notes": ["By their coarse meshes of k-points, the list's energies can be several meV off.", "In a separate calculation of its elastic constants at 0 K, a strain lowered the structure's energy, so it came out mechanically unstable. These values are for it undistorted.", "Another structure of this formula, one from the Materials Project in space group R-3, lies 5 meV per atom below the crystal.", "Spins are opposed in 2/3 of the Nb–V pairs at 4.04 Å and in 2/3 of the Nb–Nb pairs at 5.71 Å. The spins form alternating (110) layers, 2.9 Å apart. The pairs that F bridges at over 140° are Nb–F–V at 4.04 Å (180°), 2/3 opposed.", "This is the lowest state found from ten collinear starts. The list's distances and energies, per Nb or V atom, are from rougher runs with fewer k-points, on the structure to which parallel spins first relaxed. With the two compared states relaxed and with the full k-points, this state lies 29 meV per Nb or V atom below parallel spins. The list leaves out the state without moments, which lies at +1350. In the list, the states at −17.4, 0, +6.5 and +31 are metals.", "The starting structure's symmetry leaves electrons in a partly filled degenerate level, which this order's lower symmetry splits. Parallel spins weren't found with it split alike, so the difference between the two isn't a coupling of spins alone.", "In its magnetic order, a distortion strains the crystal by up to 0.7% and shifts atoms by up to 0.03 Å, which is averaged out in the structure that is given. Before that averaging, Nb has 6 F (2 at 1.94 and 4 at 2.01 Å); V has 6 F (4 at 2.04 and 2 at 2.06 Å).", "The crystal has moments on Nb, which has no U, and in our tests on such compounds the gap in r²SCAN+U was typically a third of HSE06's."]}}